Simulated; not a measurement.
{"formula": "CaCuF4", "space_group": "I4_1/a", "property": "effective masses", "method": {"name": "r²SCAN without spin–orbit coupling or phonons, as the bare bands' conductivity masses, averaged over each edge's carriers at 300 K", "program": "The DFT code and BoltzTraP2 26.3.1"}, "notes": ["A carrier's mass is the harmonic mean over directions.", "The distance to the next band is the least at one k-point, among the states within 0.1 eV of the edge.", "Spin–orbit coupling splits a degenerate valence top, and can make the holes' density-of-states mass lighter.", "The moments are held in their order, which a real crystal may have lost at 300 K. Another order, even of nearly the same energy, can halve or double a heavy mass.", "Values are capped at 50 mₑ. A heavier mass is only rough, and the interpolation's noise can make it far too light.", "Coordinates of k are in the reciprocal axes of the conventional cell.", "The remaining notes are on the crystal's structure and ground state.", "r²SCAN can choose the wrong magnetic order, or give one to a crystal that really has none."], "caution": "Some of these results are doubtful; see the notes after them.", "values": {"electron_mass_mₑ": "over 50", "electron_masses_by_direction_mₑ": {"in the ab plane": "over 50", "along c": "over 50"}, "electron_density_of_states_mass_mₑ": 41, "effective_density_of_conduction_states_at_300_K_per_cm3": 6.5e+21, "conduction_bottom_at": "zone-boundary point k = (0, 0, 1)", "distance_to_the_next_conduction_band_of_its_spin_eV": 3.28, "hole_mass_mₑ": "over 50", "hole_masses_by_direction_mₑ": {"in the ab plane": 41, "along c": "over 50"}, "hole_density_of_states_mass_mₑ": 48, "effective_density_of_valence_states_at_300_K_per_cm3": 8.4e+21, "valence_top_at": "Γ", "distance_to_the_next_valence_band_of_its_spin_eV": 0.0}, "structure": {"origin_choice": 2, "cell": {"a": 5.42, "c": 10.398}, "sites": [["Ca", "4a", 0, 0.25, 0.125], ["Cu", "4b", 0, 0.25, 0.625], ["F", "16f", 0.1504, 0.0428, 0.3148]], "relaxed_in": "r²SCAN", "starting_structure": "a calculated one from the Alexandria database"}, "ground_state": {"method": "r²SCAN", "program": "dft", "energy_above_hull_meV_per_atom": 77, "magnetic_order": "antiferromagnetic"}, "notes_on_the_results": {"notes": ["Electrons, whose edge lies at the zone-boundary point k = (0, 0, 1): 400 mₑ in the ab plane and 210 along c, with a harmonic mean of 310. Their density-of-states mass, with all bands and valleys, is 40.7 mₑ. At the edge's own wavevector, the next band of its spin lies 4.90 eV higher. Among the states within 0.1 eV of the edge, that vertical distance falls to about 3.28 eV.", "The valence band comes within 0.02 eV of its top at the zone-boundary point k = (0, 0, 1) too.", "Holes, whose edge lies at Γ: 40.6 mₑ in the ab plane and 350 along c, with a harmonic mean of 58. Their band comes within 0.02 eV of that edge at the zone-boundary point k = (0, 0, 1), where the gap counts as direct. Their density-of-states mass, with all bands and valleys, is 48.4 mₑ. Two bands of one spin meet at the edge, to within 5 meV.", "The gap of these bands, 2.03 eV, is well under HSE06's, 5.29, but HSE06 can overstate the gaps of such compounds, so either may be the nearer.", "The remaining notes are on the crystal's structure and ground state.", "The crystal lies 77 meV per atom above another structure of this formula, a measured one (COD 1534090) in space group I4/mcm.", "Without a U, the gap in r²SCAN of a compound with moments on an open d shell can be several times too narrow."], "on_the_method": {"known_error": "We have no test on magnets or on bands as narrow as its electrons' and holes', whose masses depend strongly on the functional, and whose real carriers often hop as small polarons."}}, "run_times": {"this_property": ["r²SCAN single point with band energies, 4 runs (12 atoms, 245 k-points, spin-polarised): from 16 s (bands at 47 k-points) to 42 s (bands at 320 k-points) on 16 vCPUs (AMD EPYC), summing to 1.9 min.", "r²SCAN single point with band energies (12 atoms, 245 k-points, bands at 1 k-point, spin-polarised): 24 s on 4 vCPUs (AMD EPYC).", "BoltzTraP2, band interpolation and Boltzmann transport (12 atoms, 8 bands, 78 irreducible k-points): 6 s on 4 vCPUs (AMD EPYC).", "Together these used 32 vCPU-minutes."]}}